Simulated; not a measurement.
{"formula": "YbRuRhGe2", "space_group": "I-4m2", "property": "plasma frequency and Fermi velocity", "method": {"name": "r²SCAN", "program": "The DFT code and BoltzTraP2 26.3.1", "known_error": "In our tests on 28 metals, its plasma frequencies missed the measured ones by 13% in the median and were mostly too high, most of all in the magnets Fe and FeSn, at 1.7 and 2.6 times the measured."}, "notes": ["BoltzTraP2 interpolated the bands from 210 irreducible k-points. The sums over the Fermi surface are at 300 K, without spin–orbit coupling. The plasma frequency is Drude's, unscreened. All electrons are taken to have one mean free path λ, which isn't calculated. Correlations that make electrons heavier are left out.", "These are the figures of the magnetic order that is given, and can change much with that order.", "The remaining notes are on the crystal's structure and ground state.", "r²SCAN binds trivalent Yb too weakly, by about 0.6 eV for each Yb atom beyond its usual error, and divalent YbCl₂ by 0.4, in our tests against measurement. It also puts Yb's filled 4f levels too high, which narrows the gap of a compound of divalent Yb or closes it."], "caution": "The crystal's structure or ground state is in some doubt; see the notes after the results.", "structure": {"cell": {"a": 4.181, "c": 10.062}, "sites": [["Yb", "2a", 0, 0, 0], ["Ru", "2c", 0, 0.5, 0.25], ["Rh", "2d", 0, 0.5, 0.75], ["Ge", "4e", 0, 0, 0.3719]], "relaxed_in": "r²SCAN", "starting_structure": "a calculated one from the Open Quantum Materials Database"}, "values": {"plasma_frequency_eV": 3.65, "rms_fermi_velocity_1e5_m_per_s": 3.47, "resistivity_times_mean_free_path_1e-16_ohm_m2": 15.3, "lowest_plasma_frequency_eV": 3.39, "highest_plasma_frequency_eV": 4.12, "resistivity_times_mean_free_path_along_best_axis_1e-16_ohm_m2": 12.0, "resistivity_times_mean_free_path_along_worst_axis_1e-16_ohm_m2": 17.8, "spin_polarisation_of_current_percent": 31}, "ground_state": {"method": "r²SCAN", "program": "dft", "energy_above_hull_meV_per_atom": 0, "magnetic_order": "ferromagnetic", "kind_of_order_is_decided_in_this_method": false}, "notes_on_the_results": {"notes": ["The plasma frequency is 3.39 eV in the ab plane and 4.12 along c, with a root mean square of 3.65.", "The resistivity times λ is 17.8 × 10⁻¹⁶ Ω m² in the ab plane and 12.0 along c, with a harmonic mean of 15.3.", "The mean plasma frequency is 2.95 eV for the majority spin and 2.15 eV for the minority spin, which add in squares. In these sums the two spins have 0.19 and 0.55 states per eV and atom, with root-mean-square velocities of 5.49 and 2.38 × 10⁵ m/s. With one relaxation time, the current's spin polarisation is 31%, in favour of the majority spin.", "The remaining notes are on the crystal's structure and ground state.", "The magnetic order is undecided, since the lowest states are too close to rank with confidence. DFT often gives a metal weak moments that the real one lacks, so this one's may not be real.", "Spin–orbit coupling takes the ground state's density of states at the Fermi level from 0.81 to 1.32 per eV per atom. So large a change may come from a sharp peak, and is then unreliable."]}, "run_times": {"this_property": ["r²SCAN single point with band energies (5 atoms, 1,152 k-points, bands at 89 k-points, spin-polarised): 3.1 min on 4 vCPUs (Intel Xeon).", "r²SCAN single point with band energies, 2 runs (5 atoms, 1,152 k-points, spin-polarised): 94 s (bands at 320 k-points) and 97 s (bands at 210 k-points) on 16 vCPUs (Intel Xeon).", "BoltzTraP2, band interpolation and Boltzmann transport, 2 runs (5 atoms, 18 bands): 20 s (89 irreducible k-points) and 20 s (210 irreducible k-points) on 4 vCPUs (Intel Xeon).", "Together these used 66 vCPU-minutes."]}}